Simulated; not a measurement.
{"formula": "BaCu3Ti4O12", "space_group": "Im-3", "property": "a calculation that gave no result", "of": {"calculation": "magnetocrystalline anisotropy", "settings": {"functional": "r2SCAN", "self-consistent": false}}, "method": {"name": "magnetocrystalline anisotropy, for the crystal as relaxed in r²SCAN+U (U = 3 eV on Cu and 1.4 eV on Ti)", "program": "dft"}, "notes": ["The remaining notes are on the crystal's structure and ground state.", "In our tests on ten oxides and oxychlorides of divalent Cu, the gap in r²SCAN with a U missed measured ones by 0.4 eV on average, and was from 1.0 too narrow to 0.4 too wide.", "r²SCAN+U can choose the wrong magnetic order, or give one to a crystal that really has none."], "structure": {"cell": {"a": 7.495}, "sites": [["Ba", "2a", 0, 0, 0], ["Cu", "6b", 0, 0.5, 0.5], ["Ti", "8c", 0.25, 0.25, 0.25], ["O", "24g", 0, 0.1839, 0.3083]], "relaxed_in": "r²SCAN+U (U = 3 eV on Cu and 1.4 eV on Ti)", "starting_structure": "a calculated one from the Open Quantum Materials Database"}, "ground_state": {"method": "r²SCAN+U", "program": "dft", "energy_above_hull_meV_per_atom": 74, "magnetic_order": "antiferromagnetic"}, "notes_on_the_results": {"notes": ["It gave no orbital moments. These values may be far off, even in sign, since it is an insulator whose Cu has 5 of one spin's d orbitals, and 4 of the other's, over 80% full. In r²SCAN the spin moments within atomic spheres are Cu ±0.65, O ±0.07 μB. This calculation leaves out the U, so its moments and gap differ from the ground state's. Without spin–orbit coupling, and on a rough k-mesh, the gap is about 1.4 eV. The crystal and its order are cubic, so to second order in the coupling no direction is favoured. The fourth-order constant that is left isn't calculated. No orbital moments are given, since they come from second variation, which fails for this crystal. The finest k-mesh has 27 points, with a smearing of 0.05 eV."]}, "run_times": {"this_calculation": ["r²SCAN single point with force-theorem magnetic anisotropy, stopped by an error (40 atoms, 3×3×3 k-mesh, spin-polarised): 36 s on 16 vCPUs (AMD EPYC).", "r²SCAN single point (40 atoms, 3×3×3 k-mesh, spin-polarised): 36 s on 4 vCPUs (AMD EPYC).", "Together these used 12 vCPU-minutes."]}}